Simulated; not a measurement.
{"formula": "KNiUS3", "space_group": "Cmcm", "property": "plasma frequency and Fermi velocity", "method": {"name": "r²SCAN", "program": "The DFT code and BoltzTraP2 26.3.1", "known_error": "In our tests on 28 metals, its plasma frequencies missed the measured ones by 13% in the median and were mostly too high, most of all in the magnets Fe and FeSn, at 1.7 and 2.6 times the measured."}, "notes": ["BoltzTraP2 interpolated the bands from 344 irreducible k-points. The sums over the Fermi surface are at 300 K, without spin–orbit coupling. The plasma frequency is Drude's, unscreened. All electrons are taken to have one mean free path λ, which isn't calculated. Correlations that make electrons heavier are left out.", "In reality an actinide's 5f bands are much changed by spin–orbit coupling and by correlation, which are left out, so these figures are only a rough guide wherever those bands reach the Fermi level.", "These are the figures of the magnetic order that is given, and can change much with that order.", "The remaining notes are on the crystal's structure and ground state.", "A partly filled 5f shell has several states in r²SCAN, and a calculation can end in one that is up to 0.1 eV per atom above the lowest, with another gap and another ranking of the magnetic orders.", "The ground state's moments on uranium are the spins alone, without the orbital moments that spin–orbit coupling brings. The real moments on uranium, and their order, may be quite different, or they may vanish.", "r²SCAN puts the filled 5f levels of uranium too high and the empty ones too low, which can close a gap, and then makes its magnetic order unreliable.", "Without a U, r²SCAN can turn an insulating sulfide or selenide with moments into a metal, as r²SCAN did GaV₄S₈ in our tests, though most such metals had no gap in HSE06 either.", "r²SCAN can give a metal moments that are too large, or that the real one lacks, and can choose the wrong order."], "caution": "Some of these results are doubtful; see the notes after them.", "values": {"plasma_frequency_eV": 1.4, "rms_fermi_velocity_1e5_m_per_s": 2.61, "resistivity_times_mean_free_path_1e-16_ohm_m2": 65.6, "lowest_plasma_frequency_eV": 0.15, "highest_plasma_frequency_eV": 2.33, "resistivity_times_mean_free_path_along_best_axis_1e-16_ohm_m2": 23.8, "resistivity_times_mean_free_path_along_worst_axis_1e-16_ohm_m2": null, "spin_polarisation_of_current_percent": 100}, "structure": {"cell": {"a": 3.902, "b": 13.905, "c": 10.216}, "sites": [["K", "4c", 0, 0.2579, 0.25], ["Ni", "4c", 0, 0.5296, 0.25], ["U", "4a", 0, 0, 0], ["S", "4c", 0, 0.9429, 0.25], ["S", "8f", 0, 0.3768, 0.5687]], "relaxed_in": "r²SCAN", "starting_structure": "a calculated one from the Open Quantum Materials Database"}, "ground_state": {"method": "r²SCAN", "program": "dft", "energy_above_hull_meV_per_atom": 0, "magnetic_order": "ferrimagnetic", "kind_of_order_is_decided_in_this_method": false}, "notes_on_the_results": {"notes": ["The plasma frequency is 2.33 eV along a, 0.67 along c and 0.15 along b, with a root mean square of 1.40.", "The resistivity times λ is 23.8 × 10⁻¹⁶ Ω m² along a, 280 along c and 5900 along b, with a harmonic mean of 65.6. A product of over 999 isn't given as a value, since it is only rough, and the k-mesh's noise can make it far too low.", "The mean plasma frequency is 1.40 eV for the majority spin and 0.00 eV for the minority spin, which add in squares. In these sums the two spins have 0.25 and 0.00 states per eV and atom. With one relaxation time, the current's spin polarisation is 100%, in favour of the majority spin.", "A plasma frequency under 0.2 eV may be mostly the k-mesh's noise.", "Its free electrons move almost only along one direction. Such a metal often opens a gap by a Peierls distortion, which needs a larger cell or less symmetry than the relaxation allows.", "The remaining notes are on the crystal's structure and ground state.", "The magnetic order is undecided, since the lowest states are too close to rank with confidence."]}, "run_times": {"this_property": ["r²SCAN single point with band energies, 5 runs (12 atoms, 432 k-points, spin-polarised): from 30 s (bands at 344 k-points) to 74 s (bands at 144 k-points) on 16 vCPUs, summing to 3.4 min.", "BoltzTraP2, band interpolation and Boltzmann transport, 3 runs (12 atoms): from 3 s (11 bands, 66 irreducible k-points) to 4 s (10 bands, 344 irreducible k-points) on 4 vCPUs (Intel Xeon), summing to 11 s.", "Together these used 55 vCPU-minutes."]}}